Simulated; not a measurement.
{"subject": "Diffusion of one W adatom on Ru(0001) with Pt in a quarter of its top layer", "series": ["Adatoms on Ru(0001) with Pt in a quarter of its top layer, in which the adatom changes", "W adatoms on Ru(0001), with a solute in a quarter of its top layer, in which the solute changes"], "substrate": "The cell has Pt₄Ru₆₀ and one adatom, in 10.79 × 10.79 Å at 60°, and is 21.9 Å high. It was cut from the hcp crystal (a = 2.697 Å in r²SCAN+rVV10, and r²SCAN+rVV10's c/a of 1.577), with close-packed rows along x, and its lowest 32 atoms are held. The added element's arrangement is a chosen model, p(2×2), and wasn't compared with others, such as mixed, clustered or misfitted ones. The clean slab was relaxed in each semilocal method, also from one random shake, which found nothing lower by over 0.02 eV. No other reconstruction was tried, whatever the real face does.", "method": {"r²SCAN+rVV10": "Plane-wave PAW in the DFT code, with a cutoff of 570 eV (the middle of a smooth one), 3 × 3 k-points centred on Γ, Gaussian smearing of 0.15 eV extrapolated to zero, and a dipole correction. Spin is collinear, with a free moment. Each site and saddle is converged to 0.03 eV/Å on DFT's own forces, and each saddle's DFT curvature along its path is negative or nearly zero, unless a doubt says otherwise. Forces had an SCF tolerance of 1e-6 eV an atom, which is looser than the default. Each energy had the default, and the program's search for lower electronic states.", "PBEsol": "Converged in the same way at its own lattice constant (-0.2%), with a cutoff of 420 eV. Its points began at r²SCAN+rVV10's, and it had no search of its own for other sites or paths.", "RPBE": "Converged in the same way at its own lattice constant (+1.4%), with a cutoff of 420 eV. Its points began at r²SCAN+rVV10's, and it had no search of its own for other sites or paths.", "search": "The learned potential PET-MAD-S v1.6.0 and then PET-OMAD-S v1.0.0, corrected to this case's 19 r²SCAN+rVV10 points, proposed the structures. From 9 unlike places it found 3 sites and traced 1 path between sites, and 1 exchange with one surface atom, of which DFT followed the lowest if it came within about 0.6 eV of the hops. Every energy here is DFT's, but which sites a saddle joins, and the stability of each point in other directions, rest on that corrected potential. An exchange that DFT didn't follow can still end far below the adatom's lowest site.", "left_out": "The energies have no zero-point or thermal part, and no spin–orbit coupling. The cell is neutral, and the surface has no defects but those named."}, "known_errors": ["No measurement on a strained, capped, alloyed or partly covered metal was compared. Against 87 measured barriers on flat faces, mostly of metals, r²SCAN+rVV10's median error is 26% (0.08 eV), more often too high than too low, which misses our mark of 20%. Between cases that share an adatom or a substrate and differ by over 0.1 eV, it has the right order in 169 of 186 pairs, with a mean error of 47% of the mean difference. The measurements have errors too, and those of different laboratories sometimes differ severalfold. On the 67 that all three have, the median errors are 25% in r²SCAN+rVV10, 26% in PBEsol and 19% in RPBE.", "Against 26 measured adsorption energies of metal atoms, nearly all on metals, r²SCAN+rVV10's median error is 26% (0.53 eV; always guessing the measured median gives 15%), and it binds too strongly in 21. That misses our mark of 10%.", "A harder search from other starts, begun on another potential, was made for 24 random cases of this sort. It changed none of 31 barriers by over 0.03 eV, and 2 more had a value in only one of the searches. Rearranged structures are only met by chance, and it met one over 0.1 eV below the usual search's lowest in 1 of those cases. In one its lowest site was 1.6 eV (20%) higher.", "In 15 random cases on flat metals, two more layers with a finer k-mesh and more vacuum changed barriers by a mean of 0.01 eV (2% of their mean size) and at most 0.03 eV, and adsorption energies by a mean of 0.04 eV (1% or less of their mean size) and at most 0.14 eV. In 1 case the larger cell gave no barrier. In one more the two cells' lowest sites were unlike structures, 2.8 eV apart.", "In 11 random cases on flat metals, a wider cell changed barriers by a mean of 0.01 eV (3% of their mean size) and at most 0.07 eV, and adsorption energies by a mean of 0.04 eV (1% of their mean size) and at most 0.11 eV. In one more the two cells' lowest sites were unlike structures, 1.1 eV apart."], "meanings": "An adsorption energy is from the clean slab and the free atom, and is negative where the atom binds. A barrier for hopping is the highest saddle on the lowest route that was found from the adatom's lowest site to a copy of it, less that site's energy. A structure counts as rearranged, and not as a site, if an atom of the slab has left its place, or if the adatom lies over 2 Å below where it would touch the slab from above (by covalent radii).", "energies_eV": {"barrier for hopping, in the easiest direction": {"r²SCAN+rVV10": 1.327, "PBEsol": 1.283, "RPBE": 1.232}, "adsorption energy": {"r²SCAN+rVV10": -6.707, "PBEsol": -7.552, "RPBE": -6.204}}, "agreement_between_methods": ["The barrier for hopping spans 0.095 eV among these 3 methods, or 7% of their mean size.", "The adsorption energy spans 1.348 eV among these 3 methods, or 20% of their mean size.", "They agree on the sign of each energy that more than one of them gives."], "rates_per_second": {"about": "At 25, 100, 250 and 400 °C, for crossing one copy of that saddle from the site that its barrier counts from, by transition-state theory with no tunnelling or recrossing. Every method takes r²SCAN+rVV10's prefactors, which treat the adatom alone, on a held slab, as a quantum harmonic oscillator. The prefactors haven't been checked against measurements, and an error of 0.1 eV in a barrier changes a rate 49-fold at 25 °C and 5.6-fold at 400 °C.", "hopping, in the easiest direction": {"prefactor": "2.0e12, 2.0e12, 2.0e12, 2.0e12 (from vibrations of 2.9, 2.9 and 5.8 THz at the site, and 4.1 and 5.9 THz across the saddle)", "r²SCAN+rVV10": "7.5e-11, 2.4e-6, 3.3e-1, 2.4e2", "PBEsol": "4.2e-10, 9.6e-6, 8.9e-1, 5.0e2", "RPBE": "3.0e-9, 4.7e-5, 2.8e0, 1.2e3", "fastest_over_slowest": "40, 19, 8.2, 5.1"}}, "routes_in_r²SCAN+rVV10": {"barrier for hopping, in the easiest direction": "Routes of this height span the whole plane. On the corrected potential one of them has 2 moves, of 2.7 and 2.7 Å, and advances by (-5.4, 0.0) Å."}, "sites_and_saddles_in_r²SCAN+rVV10": {"lowest site": {"place": "an hcp hollow (above an atom of the second layer)", "nearest_neighbours_A": "3 Ru at 2.33", "height_over_the_clean_slab's_outermost_atom_A": 1.56, "most_displaced_atom_of_the_slab": "Ru, by 0.14 Å", "adatom's_Bader_charge_e": 0.57, "adatom's_Hirshfeld_moment_muB": 0.0, "change_in_the_work_function_eV": -0.66, "atoms_around_the_adatom_A": "W 0.00 0.00 0.00; Ru 1.46 -0.84 -1.61; Ru -1.46 -0.84 -1.61; Ru 0.00 1.69 -1.61; Pt 0.00 -3.14 -1.54; Pt 2.72 1.57 -1.54; Pt -2.72 1.57 -1.54; Ru 0.00 0.00 -3.78"}, "saddle of the hop": {"energy_over_the_lowest_site_eV": 1.327, "place": "0.2 Å from a bridge", "nearest_neighbours_A": "1 Ru at 2.18, 1 Pt at 2.38", "height_over_the_clean_slab's_outermost_atom_A": 1.65, "most_displaced_atom_of_the_slab": "Ru, by 0.20 Å", "adatom's_Bader_charge_e": 0.61, "adatom's_Hirshfeld_moment_muB": 0.0, "change_in_the_work_function_eV": -0.76, "adatom's_rough_share_of_the_motion_along_the_path": 0.87, "atoms_around_the_adatom_A": "W 0.00 0.00 0.00; Ru 0.62 -1.19 -1.71; Pt -0.92 1.47 -1.63; Ru 1.79 1.29 -1.62; Ru -2.18 -1.02 -1.67; Ru 3.23 -1.06 -1.76; Ru -0.84 -3.40 -1.77; Ru -0.85 -0.26 -3.86; Ru 0.52 3.68 -1.77"}, "other site 1": {"energy_over_the_lowest_site_eV": 0.431, "place": "0.2 Å from an hcp hollow (above an atom of the second layer)", "nearest_neighbours_A": "2 Ru at 2.27, 1 Pt at 2.47", "height_over_the_clean_slab's_outermost_atom_A": 1.66, "most_displaced_atom_of_the_slab": "Ru, by 0.18 Å", "adatom's_Bader_charge_e": 0.64, "adatom's_Hirshfeld_moment_muB": 0.0, "change_in_the_work_function_eV": -0.77, "atoms_around_the_adatom_A": "W 0.00 0.00 0.00; Ru 1.22 -0.96 -1.65; Ru -0.22 1.54 -1.65; Pt -1.65 -0.95 -1.58; Ru 2.49 1.44 -1.77; Ru -0.22 -3.26 -1.78; Ru -2.93 1.44 -1.78; Ru -0.22 -0.12 -3.88"}}, "clean_surface": {"work_function_eV": {"r²SCAN+rVV10": 5.23, "PBEsol": 5.27, "RPBE": 4.94}, "top_layer's_d_band_centre_from_the_Fermi_level_eV": {"r²SCAN+rVV10": {"Pt": -3.02, "Ru": -1.58}}}, "free_atom": {"moment_muB": {"r²SCAN+rVV10": 6.0, "PBEsol": 6.0, "RPBE": 6.0}, "note": "Each is that method's lowest state, while the real atom has 4 unpaired electrons (by ASE's table)."}, "run_times": ["r²SCAN+rVV10 relaxation of a bulk metal in the DFT code (2 atoms): 12 s on 8 vCPUs (AMD EPYC).", "r²SCAN+rVV10 relaxation of a clean slab (64 atoms): 907 s on 16 vCPUs (AMD EPYC).", "search for sites and paths on the learned potential PET-MAD-S v1.6.0 (65 atoms): 233 s on 8 vCPUs (AMD EPYC).", "r²SCAN+rVV10 single points that steer the search in the DFT code, 6 runs (65 atoms): 22 to 32 s each on one H100.", "search for sites and paths on the learned potential PET-OMAD-S v1.0.0, corrected to the DFT points so far, 2 runs (65 atoms): 117 to 131 s each on 8 vCPUs (AMD EPYC, Intel Xeon).", "r²SCAN+rVV10 points that settle a minimum, and its search for lower states, in the DFT code, 2 runs (65 atoms): 53 to 67 s each on one H100.", "r²SCAN+rVV10 points that settle a saddle, and its search for lower states, in the DFT code (65 atoms): 99 s on one H100.", "r²SCAN+rVV10 single point of a clean slab, with the search for lower states, in the DFT code (64 atoms): 1,371 s on 16 vCPUs (Intel Xeon).", "r²SCAN+rVV10 states of a free atom in the DFT code (1 atoms): 43 s on 8 vCPUs (AMD EPYC).", "r²SCAN+rVV10 single points for the adatom's vibrations in the DFT code, 2 runs (65 atoms): 26 to 27 s each on one H100.", "PBEsol relaxation of a bulk metal in the DFT code (2 atoms): 8 s on 8 vCPUs (AMD EPYC).", "PBEsol relaxation of a clean slab, 2 runs (64 atoms): 23 to 231 s each on 16 vCPUs (AMD EPYC, Intel Xeon).", "PBEsol single point of a clean slab, with the search for lower states, in the DFT code (64 atoms): 291 s on 16 vCPUs (Intel Xeon).", "PBEsol states of a free atom in the DFT code (1 atoms): 13 s on 8 vCPUs (AMD EPYC).", "PBEsol points that settle a minimum, and its search for lower states, in the DFT code (65 atoms): 26 s on one H100.", "PBEsol points that settle a saddle, and its search for lower states, in the DFT code (65 atoms): 37 s on one H100.", "RPBE relaxation of a bulk metal in the DFT code (2 atoms): 8 s on 8 vCPUs (AMD EPYC).", "RPBE relaxation of a clean slab, 2 runs (64 atoms): 26 to 183 s each on 16 vCPUs (AMD EPYC).", "RPBE single point of a clean slab, with the search for lower states, in the DFT code (64 atoms): 228 s on 16 vCPUs (Intel Xeon).", "RPBE states of a free atom in the DFT code (1 atoms): 13 s on 8 vCPUs (AMD EPYC).", "RPBE points that settle a minimum, and its search for lower states, in the DFT code (65 atoms): 28 s on one H100.", "RPBE points that settle a saddle, and its search for lower states, in the DFT code (65 atoms): 37 s on one H100."]}